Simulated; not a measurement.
{"formula": "Y2MgSe4", "space_group": "Pnma", "property": "electric field gradients and quadrupole couplings", "method": {"name": "r²SCAN+rVV10", "program": "dft", "known_error": "In our tests on 74 crystals, 83 quadrupole couplings of various elements lay typically 10% from the measured ones, and within 25% four times in five, though small ones can be far off."}, "notes": ["The gradients are for atoms at rest. Vzz is the tensor's principal value of largest size. A coupling is the size of eQVzz/h, for the isotope's tabulated quadrupole moment Q (Stone, IAEA, INDC(NDS)-0833, 2021). A site's number counts its element's sites in the structure's order.", "The remaining notes are on the crystal's structure and ground state.", "The gap in r²SCAN+rVV10 is typically 20 to 30% too narrow, by our tests."], "caution": "Some of these results are doubtful; see the notes after them.", "values": {"sites": {"Y1": {"Vzz_1e21_V_per_m2": -1.66, "asymmetry": 0.54}, "Y2": {"Vzz_1e21_V_per_m2": -1.6, "asymmetry": 0.85}, "Mg": {"Vzz_1e21_V_per_m2": -0.63, "asymmetry": 0.55, "Vzz_axis": "towards a neighbouring Se", "isotope": "25Mg", "quadrupole_coupling_size_MHz": 3.03, "highest_NQR_line_MHz": 0.863}, "Se1": {"Vzz_1e21_V_per_m2": -3.09, "asymmetry": 0.86}, "Se2": {"Vzz_1e21_V_per_m2": 4.86, "asymmetry": 0.64}, "Se3": {"Vzz_1e21_V_per_m2": 3.37, "asymmetry": 0.87}}}, "structure": {"cell": {"a": 14.013, "b": 8.168, "c": 6.794}, "sites": [["Y", "4a", 0, 0, 0], ["Y", "4c", 0.2339, 0.25, 0.4944], ["Mg", "4c", 0.4054, 0.25, 0.9145], ["Se", "4c", 0.0726, 0.25, 0.7466], ["Se", "4c", 0.4103, 0.25, 0.2828], ["Se", "8d", 0.1708, 0.5056, 0.2345]], "relaxed_in": "r²SCAN+rVV10", "starting_structure": "a calculated one from the Alexandria database"}, "ground_state": {"method": "r²SCAN+rVV10", "program": "dft", "energy_above_hull_meV_per_atom": 26, "magnetic_order": "none"}, "notes_on_the_results": {"notes": ["Where the asymmetry is near 1, Vzz's sign and axis say little.", "The remaining notes are on the crystal's structure and ground state.", "Another structure of this formula, one from the Materials Project in space group Fd-3m, lies 19 meV per atom below the crystal."]}, "run_times": {"this_property": ["r²SCAN+rVV10 single point with electric field gradients (28 atoms, 48 k-points): 21 s on 16 vCPUs (Intel Xeon)."]}}